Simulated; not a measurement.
{"formula": "ZnGeO3", "space_group": "Amm2", "property": "refractive index and optical absorption", "method": {"name": "r²SCAN by independent particles, moved to HSE06's gap, without excitons, local fields, phonons or spin–orbit coupling", "program": "dft", "known_error": "In our tests on 54 crystals with direct gaps over 1.2 eV, it missed the refractive index measured below the gap by 3% on average, while Abbe numbers were about a quarter too high, and absorption near the edge was often only half the measured."}, "notes": ["The onsets share the error of HSE06's gap. In our tests on 31 oxides and halides of Zn, Cd, Ga, In, Ge, Sn or Sb, HSE06's gap was nearly always narrower than the measured one, by 0.55 eV on average.", "The remaining notes are on the crystal's structure and ground state.", "The gap of an oxide of Zn, Cd, In or tetravalent Sn in r²SCAN is often half the real one."], "structure": {"cell": {"a": 3.005, "b": 5.567, "c": 8.483}, "sites": [["Zn", "2a", 0, 0, 0], ["Ge", "2b", 0.5, 0, 0.3674], ["O", "2a", 0, 0, 0.2485], ["O", "4e", 0.5, 0.2358, 0.9731]], "relaxed_in": "r²SCAN", "starting_structure": "a calculated one from the Alexandria database"}, "values": {"refractive_index_at_long_wavelengths": 1.71, "electronic_permittivity": 2.91, "refractive_index_at_589_nm": 1.73, "refractive_index_at_589_nm_by_polarisation": {"along a": 1.76, "along b": 1.76, "along c": 1.68}, "birefringence_at_long_wavelengths": 0.074, "birefringence_at_589_nm": 0.079, "abbe_number": 38, "onset_of_direct_absorption_at_1_per_μm_eV": 4.36, "onset_above_band_gap_eV": 1.01, "onset_of_direct_absorption_at_10_per_μm_eV": 5.36, "direct_absorption_at_589_nm_per_μm": 0, "efficiency_of_an_ideal_solar_cell_0.5_μm_thick_by_direct_absorption_percent": 0.2}, "ground_state": {"method": "r²SCAN", "program": "dft", "energy_above_hull_meV_per_atom": 87, "magnetic_order": "none"}, "notes_on_the_results": {"notes": ["Every transition is moved up by 1.32 eV, which makes the least direct gap 3.35 eV, as in HSE06. That is also its band gap.", "The transition across r²SCAN's least direct gap, at Γ, is forbidden or nearly so: its Kane energy 2|p|²/m is under 0.01 eV. The first transition at that point whose mean Kane energy is 1 eV or more lies 1.48 eV higher.", "Direct absorption that is under 1 per μm, but can still matter in a thick piece, begins at the least direct gap of 3.35 eV.", "Some polarisation reaches 1 per μm at 4.01 eV, and at 4.83 eV all of them do, a spread of 0.82 eV. By axis, it is first reached at 4.01 eV along a, 4.40 eV along b and 4.83 eV along c.", "The remaining notes are on the crystal's structure and ground state.", "Another structure of this formula, one from the Materials Project in space group R-3, lies 71 meV per atom below the crystal."]}, "run_times": {"this_property": ["HSE06 single point (5 atoms, 128 k-points): 8 s on 16 vCPUs (AMD EPYC).", "r²SCAN single point with independent-particle optics, 2 runs (5 atoms, 224 k-points): 10 s (1 k-point for the optics, 8 empty bands) and 76 s (16 empty bands, k·p interpolation between the k-points) on 4 vCPUs (AMD EPYC).", "Together these used 7.9 vCPU-minutes."]}}